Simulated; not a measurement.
{"formula": "LaRh4Ga6", "space_group": "P-6m2", "property": "optical response and colour of a metal", "method": {"name": "r²SCAN", "program": "dft", "known_error": "In our tests on 21 metals, its reflectance near 633 nm missed the measured one by 4 percentage points in the median, but by 19 to 28 in copper, TiN and AuAl₂, and in an earlier test by 38 in VN."}, "notes": ["The spectrum is that of independent particles, without local fields or spin–orbit coupling. The free electrons' damping isn't calculated, but taken as 0.1 eV. The transitions between bands are smeared by 0.1 eV, and their lifetimes, which would smooth peaks and dips, are left out.", "A reflectance is a flat surface's at normal incidence, and the colour is that of its mirror reflection in daylight. They and ε are means over polarisations. The film is free-standing and has that mean ε, and the sunlight is AM1.5G. The sphere is far smaller than the wavelength, and a value for a range is a mean over photon energy.", "r²SCAN misplaces the f levels of La, so the transitions from or to them are unreliable.", "The lowest plasmon is taken as the first energy at which ε₁ rises through zero with an ε₂ under 2, or under 5 if that zero is sharp. The strongest peak of energy loss can lie far higher. Over 8 eV ε₁ often grazes zero, so the plasmon can be many eV wide, and another zero could have counted. Its energy hasn't been tested against measurement."], "structure": {"cell": {"a": 7.281, "c": 3.97}, "sites": [["La", "1a", 0, 0, 0], ["Rh", "1c", "1/3", "2/3", 0], ["Rh", "3k", 0.7949, 0.2051, 0.5], ["Ga", "3j", 0.5342, 0.4658, 0], ["Ga", "3k", 0.1984, 0.8016, 0.5]], "relaxed_in": "r²SCAN", "starting_structure": "a calculated one from the Alexandria database"}, "values": {"unscreened_plasma_energy_of_free_electrons_eV": 4.29, "least_unscreened_plasma_energy_over_polarisations_eV": 3.09, "polarisation_of_plasmon_and_onset": "along c", "lowest_plasmon_eV": 14.56, "interband_onset_eV": null, "reflectance_percent": {"450 nm": 51, "550 nm": 60, "633 nm": 62, "650 nm": 62}, "permittivity_at_633_nm": {"ε1": -6.3, "ε2": 20}, "interband_ε2": {"0.5 eV": 129, "0.75 eV": 67, "1 eV": 53, "1.25 eV": 28, "1.5 eV": 21, "2 eV": 19, "3 eV": 11, "5 eV": 7.9}, "plasmonic_quality_−ε1/ε2_at_633_nm": 0.32, "colour_CIELAB": {"L*": 82, "a*": 0, "b*": 7, "C*": 7}, "sunlight_absorbed_by_an_opaque_piece_percent": 34, "daylight_through_a_10_nm_film_percent": 26, "width_of_hyperbolic_range_eV": 0.0, "absorption_of_a_small_sphere_in_water_um2_per_um3": {"400 to 700 nm": 19, "700 to 1350 nm": 4.2}, "mean_interband_ε2_from_800_to_2500_nm": 52}, "ground_state": {"method": "r²SCAN", "program": "dft", "energy_above_hull_meV_per_atom": 84, "magnetic_order": "none"}, "notes_on_the_results": {"notes": ["The free electrons' plasma energy is 4.29 eV (3.1 across c and 6.0 along c). The plasmon is given for light polarised along c, where the crystal conducts best. That polarisation's ε₁ first rises through zero at 3.72 eV, but with an ε₂ of 8.3 that is too damped to count as a plasmon. The lowest zero that is sharp, or has little loss, is the plasmon at 14.56 eV.", "For light polarised along c, the ε₂ of the transitions between bands is already over 1 at 0.3 eV, the lowest energy that is looked at, so no onset is given. A clear window, in which it stays under 1 just above the plasmon, is looked for only where the plasmon lies under 5 eV.", "At 633 nm, depending on the polarisation, it reflects 60% across c and 68% along c, a contrast of 8 points.", "The absorption of a small sphere of it in water has no strong, clear peak between 0.5 and 5 eV, but rises to 58 μm² per μm³ by 5 eV. The sphere's plasmon needs ε₁ near −3.5 and a small ε₂.", "From 3.81 eV to 4.83 eV, ε₁ is negative for one polarisation and positive for another, and that is the widest of several such stretches. But to count as hyperbolic it has to be larger in size than ε₂ in both, and no such range is 0.05 eV wide. Within that stretch it comes nearest at 4.24 eV, where ε is 1.3 + 8.1i across c and −1.2 + 7.6i along c."]}, "run_times": {"this_property": ["r²SCAN single point with independent-particle optics (11 atoms, 396 k-points, 170 bands, k·p interpolation between the k-points): 84 s on 4 vCPUs (AMD EPYC)."]}}